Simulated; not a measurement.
{"formula": "La2WO6", "space_group": "Pmn2_1", "property": "dielectric response", "method": {"name": "r²SCAN perturbation theory, at 0 K", "program": "dft", "known_error": "In our tests against measurements, in r²SCAN, electronic permittivities under 5, in transition metals' compounds, were typically 10% off (4 crystals), and static ones from 20 to 40 were 16% off (20, mostly measured at room temperature)."}, "notes": ["The indices and the reflectance, at normal incidence, hold well below the gap and above the vibrations, and the polarisability is by Clausius and Mossotti's relation. A single permittivity is a mean over directions, and the single index and the reflectance follow from the mean electronic permittivity. The principal indices are listed lowest first, and the birefringence is their spread.", "Tensors have x along a and y in the plane of a and b, and a Born tensor is that of the atom at its site's listed position, with a row for each direction of the field. An element's sites are numbered in the structure's order.", "The listed frequencies are harmonic, at Γ and transverse, with each degenerate set given once. Stability away from Γ wasn't calculated.", "The static permittivity is for a cell that keeps its shape, so it leaves out any part from a piezoelectric strain.", "The values leave out spin–orbit coupling.", "The remaining notes are on the crystal's structure and ground state.", "A real form can lie above another if it is made at high pressure or temperature. DFT can also misrank two forms, as r²SCAN puts rutile above anatase, and hcp Co above bcc.", "In a wide-gap oxide of Ti, V, Nb, Ta, Mo or W, the gap in r²SCAN is typically 0 to 15% below the measured edge of absorption, by our tests."], "caution": "Some of these results are doubtful; see the notes after them.", "structure": {"cell": {"a": 16.578, "b": 8.89, "c": 5.529}, "sites": [["La", "2a", 0, 0.0371, 0], ["La", "2a", 0, 0.7106, 0.4158], ["La", "4b", 0.1598, 0.0059, 0.5065], ["La", "4b", 0.1811, 0.3411, 0.0371], ["W", "2a", 0, 0.2492, 0.5205], ["W", "4b", 0.1682, 0.7299, 0.989], ["O", "2a", 0, 0.0077, 0.5414], ["O", "2a", 0, 0.4482, 0.5373], ["O", "4b", 0.0794, 0.2117, 0.2743], ["O", "4b", 0.0837, 0.2139, 0.7565], ["O", "4b", 0.0957, 0.874, 0.17], ["O", "4b", 0.0996, 0.7709, 0.7283], ["O", "4b", 0.1108, 0.5828, 0.1494], ["O", "4b", 0.2296, 0.572, 0.8593], ["O", "4b", 0.2416, 0.798, 0.231], ["O", "4b", 0.2449, 0.8608, 0.7701]], "relaxed_in": "r²SCAN", "starting_structure": "a measured one from the Crystallography Open Database"}, "values": {"static_permittivity": 21.6, "electronic_permittivity": 4.31, "ionic_permittivity": 17.3, "refractive_index": 2.08, "principal_refractive_indices": [2.064, 2.081, 2.085], "birefringence": 0.02, "reflectance_below_the_gap": 0.122, "electronic_polarisability_Å3_per_formula_unit": 17.0, "static_permittivity_tensor": [[21.8, 0, 0], [0, 18.2, 0], [0, 0, 24.9]], "electronic_permittivity_tensor": [[4.33, 0, 0], [0, 4.26, 0], [0, 0, 4.35]], "born_charges_e": [{"site": "La1", "mean": 4.14, "tensor": [[3.53, 0, 0], [0, 3.97, -0.52], [0, -0.6, 4.92]]}, {"site": "La2", "mean": 4.77, "tensor": [[4.99, 0, 0], [0, 4.7, -0.38], [0, 0.43, 4.63]]}, {"site": "La3", "mean": 4.1, "tensor": [[4.43, -0.1, 0.15], [0.14, 4.13, -0.25], [-0.04, -0.36, 3.73]]}, {"site": "La4", "mean": 4.51, "tensor": [[4.28, 0.38, 0.24], [0.16, 4.8, -0.31], [0.2, 0.14, 4.46]]}, {"site": "W1", "mean": 6.59, "tensor": [[6.7, 0, 0], [0, 6.24, 0.09], [0, -0.2, 6.83]]}, {"site": "W2", "mean": 6.61, "tensor": [[6.72, -0.4, -0.15], [-0.41, 6.37, 0.03], [-0.19, 0.16, 6.76]]}, {"site": "O1", "mean": -2.69, "tensor": [[-2.56, 0, 0], [0, -3.1, -0.11], [0, 0.04, -2.42]]}, {"site": "O2", "mean": -2.27, "tensor": [[-0.89, 0, 0], [0, -5.03, 0.19], [0, 0.26, -0.9]]}, {"site": "O3", "mean": -2.64, "tensor": [[-3.1, 0.02, 1.14], [-0.18, -1.72, 0.06], [1.16, -0.11, -3.1]]}, {"site": "O4", "mean": -2.61, "tensor": [[-3.06, -0.02, -1.05], [-0.19, -1.71, 0], [-1.11, 0.17, -3.05]]}, {"site": "O5", "mean": -2.73, "tensor": [[-2.88, 0.92, 0.29], [0.9, -2.73, -0.59], [0.33, -0.47, -2.58]]}, {"site": "O6", "mean": -2.55, "tensor": [[-2.69, 0.2, -1.62], [0.19, -1.53, 0.49], [-1.55, 0.49, -3.43]]}, {"site": "O7", "mean": -2.27, "tensor": [[-2.0, -0.28, 0.96], [-0.37, -3.1, 0.58], [1.04, 0.56, -1.71]]}, {"site": "O8", "mean": -2.49, "tensor": [[-2.04, 0.65, 1.13], [0.71, -3.47, -0.28], [1.15, -0.18, -1.95]]}, {"site": "O9", "mean": -2.51, "tensor": [[-2.72, -0.29, -1.21], [-0.23, -1.76, -0.2], [-1.11, -0.31, -3.04]]}, {"site": "O10", "mean": -2.7, "tensor": [[-2.83, -0.42, -0.04], [-0.48, -2.66, 0.33], [0, 0.4, -2.61]]}], "infrared_active_frequencies_cm-1": [42, 47, 48, 54, 60, 80, 81, 87, 89, 89, 91, 95, 95, 103, 106, 107, 111, 111, 120, 120, 123, 123, 127, 130, 132, 134, 135, 139, 147, 148, 153, 157, 160, 160, 165, 168, 171, 171, 178, 180, 180, 191, 193, 193, 195, 197, 210, 212, 222, 226, 232, 234, 244, 247, 248, 258, 259, 266, 268, 273, 275, 289, 292, 303, 311, 311, 312, 327, 330, 334, 338, 348, 355, 372, 374, 383, 390, 391, 394, 421, 423, 430, 437, 443, 446, 448, 451, 456, 474, 487, 488, 492, 500, 514, 525, 541, 543, 549, 552, 557, 563, 567, 580, 584, 598, 604, 611, 616, 642, 643, 674, 690, 692, 705, 750, 750, 810, 813, 814, 887, 887], "permittivity_that_each_adds": [0.61, 0.19, 0.05, 0.01, 0.11, 0.01, 0.04, 0.15, 0.0, 0.01, 0.01, 0.0, 0.38, 0.01, 0.01, 0.04, 0.05, 0.0, 0.0, 0.05, 0.0, 0.0, 0.01, 0.09, 0.04, 1.89, 0.97, 1.49, 0.7, 0.6, 0.41, 0.47, 0.09, 0.21, 0.0, 0.03, 0.21, 0.09, 0.03, 0.02, 0.16, 0.02, 0.1, 0.0, 0.3, 0.17, 0.01, 0.01, 0.01, 0.12, 0.01, 0.13, 0.16, 0.05, 0.11, 0.05, 0.16, 0.04, 0.0, 0.12, 0.01, 0.18, 0.33, 0.0, 1.02, 0.0, 0.04, 0.0, 0.75, 1.87, 0.01, 0.06, 0.11, 0.43, 0.0, 0.0, 0.0, 0.02, 0.41, 0.0, 0.07, 0.02, 0.01, 0.03, 0.0, 0.09, 0.0, 0.01, 0.01, 0.03, 0.02, 0.0, 0.0, 0.02, 0.05, 0.03, 0.0, 0.08, 0.11, 0.0, 0.0, 0.0, 0.01, 0.08, 0.04, 0.02, 0.2, 0.12, 0.01, 0.0, 0.06, 0.0, 0.03, 0.02, 0.02, 0.0, 0.0, 0.0, 0.01, 0.05, 0.0], "other_optical_frequencies_cm-1": [56, 65, 73, 96, 98, 102, 115, 124, 128, 135, 141, 163, 174, 200, 210, 217, 219, 240, 253, 278, 284, 311, 328, 373, 392, 408, 426, 446, 485, 498, 526, 532, 552, 585, 619, 667, 716, 812], "highest_polar_longitudinal_frequency_cm-1": 913}, "ground_state": {"method": "r²SCAN", "program": "dft", "energy_above_hull_meV_per_atom": 7, "magnetic_order": "none"}, "notes_on_the_results": {"notes": ["The k-mesh may be coarse for the vibrations. It wasn't refined further, since a small error in their forces would change the static permittivity by under 4%.", "Of the 17.3 that the ions add to the mean permittivity, 1.89 comes from the vibration at 134 cm⁻¹ (kinetic energy 45% La, 29% O and 26% W), 1.87 from that at 334 cm⁻¹ (79% O and 16% W) and 1.49 from that at 139 cm⁻¹ (53% La, 32% O and 15% W). The lowest vibration that adds 0.1 or more is at 42 cm⁻¹ (59% La, 26% W and 14% O), and adds 0.61. The polar vibrations' mean frequency, weighted by what each adds and taken over inverse squares, is 130 cm⁻¹.", "The lowest optical vibration's kinetic energy is 59% La, 26% W and 14% O, and the highest one's 96% O.", "The remaining notes are on the crystal's structure and ground state.", "The crystal lies 7 meV per atom above another structure of this formula, one from the Materials Project in space group P2_12_12_1."]}, "run_times": {"this_property": ["r²SCAN DFPT Γ-point phonons, permittivity and Born charges with their ground state (54 atoms, 12 k-points, further k-points of its own for the field's response): 8.0 min on 16 vCPUs (AMD EPYC)."]}}